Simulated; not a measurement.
{"material": "amorphous Ga₂O₃ on GaAs", "family": "amorphous insulators on silicon, germanium and other cubic channels", "design": {"channel": "GaAs", "host": "Ga", "guest": null, "share": 0.5, "nitrogen": 0}, "what": "one periodic stack of amorphous Ga₂O₃ and GaAs(001), with two interfaces", "formula": "Ga110As40O105", "method": "A stack is periodic, with two abrupt interfaces on GaAs(001), and has no native oxide, interlayer, hydrogen or fixed charge. Both of the channel's faces end in Ga. The insulator has just enough extra anions to take the electrons of the faces' cut bonds. The insulator was melted and quenched between the faces by the learned potential PET-MAD, with every mass set to 25 u, under restraints that keep the channel whole, its back bonds free of anions, the anions apart and the film unpolarised. Then r²SCAN relaxed it for up to about eight steps at one k-point, with the channel's inner planes held, and lined up the two sides by the potentials at their atoms. The insulator's edges are medians over 6 cells of the glass alone, which PET-MAD quenched and r²SCAN relaxed. They are from PBE0 with 1/ε∞ of exact exchange, in one snapshot of PET-MAD's zero-point and 300 K vibrations. The channel's edges are HSE06's at r²SCAN's lattice, with the valence edge raised as spin–orbit coupling raises r²SCAN's. The code is our DFT code, but for the channel's lattice and spin–orbit shift and the glass's ε∞, which are VASP's.", "check_against_measurements": {"summary": "This method failed its check, against internal photoemission from one group on 12 channels and photoemission from seven groups on silicon. Between channels, a change in the insulator's conduction edge over the channel's valence edge was 0.68 eV off (root mean square), where 0.5 was allowed and predicting no change gives 0.70. A change of insulator was 0.69 eV off for electrons, against 0.64, and 0.87 for holes, against 0.92. Without silica, both were about twice as far off as predicting no change. Against internal photoemission, the conduction edges of insulators other than silica lay 0.5 eV too low on silicon, on average, and 0.5 eV too high on germanium. Barriers for holes were 0.7 eV too high on average, and Al₂O₃'s and HfO₂'s on silicon 0.9 to 2.3 eV too high. Nine of the alloy channels weren't compared, SiGe among them. The channel's gap, which the barrier for electrons subtracts, is unchecked, as are the density, the permittivity and the bonds.", "properties": {}}, "caveats": ["The potential feels no long-range field, and it sets where the ions near the interface end up, and so the interface's dipole. Melting eight pairs again in r²SCAN moved their mean barriers by up to 0.7 eV, and the standard errors leave that out.", "A stack has a gap if r²SCAN gives it over 0.3 eV at its one k-point. The others are averaged in, and the mean is unsound if they are the majority.", "By our own rule, a cell is partly crystallised if its cations' strongest Bragg peak is over half a perfect crystal's. Glassy ones have 0.15 to 0.4 of it, and some lie between.", "The hybrid's gaps of these glasses can miss those of real films by about 2 eV either way. Silica's is 9.9 eV against a measured 8.9 (Afanas'ev and Stesmans, 2000)."], "this_stack": {"electron_barrier_ev": -0.316, "hole_barrier_ev": 3.77, "r2scan_gap_at_one_k_point_ev": 0.818}, "mean_of_all_stacks": {"electron_barrier_ev": 0.021, "hole_barrier_ev": 3.433, "percent_with_a_gap": 100.0}, "partly_crystallised": false, "strongest_bragg_peak_of_the_cations": 0.17, "mean_atom_of_the_channel_faces": {"bonds_to_insulator_anions": 2.0, "bonds_to_insulator_cations": 0.125, "bonds_along_the_face": 0.0, "share_with_under_four_bonds": 0.0}, "largest_force_left_ev_angstrom": 0.049, "quench_ps": 13.8, "structure_from_learned_potential": {"lattice_angstrom": [[11.336, 0.0, 0.0], [0.0, 11.336, 0.0], [0.0, 0.0, 33.05]], "sites_fractional": [["Ga", 0.0184, 0.0264, 0.4354], ["Ga", 0.222, 0.2433, 0.4296], ["Ga", 0.9844, 0.486, 0.4254], ["Ga", 0.2717, 0.7738, 0.4274], ["Ga", 0.5033, 0.9732, 0.4336], ["Ga", 0.7612, 0.2837, 0.424], ["Ga", 0.51, 0.5179, 0.4261], ["Ga", 0.7252, 0.7185, 0.4355], ["As", 0.1199, 0.3728, 0.3825], ["As", 0.3774, 0.1233, 0.3934], ["As", 0.1244, 0.8854, 0.3886], ["As", 0.3771, 0.6315, 0.3821], ["As", 0.6182, 0.3801, 0.3815], ["As", 0.8729, 0.126, 0.3901], ["As", 0.6278, 0.8627, 0.3875], ["As", 0.8747, 0.633, 0.3877], ["Ga", 0.9959, 0.2455, 0.3424], ["Ga", 0.2537, 0.0042, 0.3452], ["Ga", 0.0015, 0.7551, 0.3446], ["Ga", 0.2515, 0.5005, 0.3424], ["Ga", 0.4949, 0.2456, 0.3441], ["Ga", 0.75, 0.9968, 0.3454], ["Ga", 0.5031, 0.7507, 0.3412], ["Ga", 0.7523, 0.5053, 0.343], ["As", 0.125, 0.125, 0.3001], ["As", 0.375, 0.375, 0.3001], ["As", 0.125, 0.625, 0.3001], ["As", 0.375, 0.875, 0.3001], ["As", 0.625, 0.125, 0.3001], ["As", 0.875, 0.375, 0.3001], ["As", 0.625, 0.625, 0.3001], ["As", 0.875, 0.875, 0.3001], ["Ga", 0.0, 0.0, 0.2573], ["Ga", 0.25, 0.25, 0.2573], ["Ga", 0.0, 0.5, 0.2573], ["Ga", 0.25, 0.75, 0.2573], ["Ga", 0.5, 0.0, 0.2573], ["Ga", 0.75, 0.25, 0.2573], ["Ga", 0.5, 0.5, 0.2573], ["Ga", 0.75, 0.75, 0.2573], ["As", 0.125, 0.375, 0.2144], ["As", 0.375, 0.125, 0.2144], ["As", 0.125, 0.875, 0.2144], ["As", 0.375, 0.625, 0.2144], ["As", 0.625, 0.375, 0.2144], ["As", 0.875, 0.125, 0.2144], ["As", 0.625, 0.875, 0.2144], ["As", 0.875, 0.625, 0.2144], ["Ga", 0.0, 0.25, 0.1715], ["Ga", 0.25, 0.0, 0.1715], ["Ga", 0.0, 0.75, 0.1715], ["Ga", 0.25, 0.5, 0.1715], ["Ga", 0.5, 0.25, 0.1715], ["Ga", 0.75, 0.0, 0.1715], ["Ga", 0.5, 0.75, 0.1715], ["Ga", 0.75, 0.5, 0.1715], ["As", 0.125, 0.125, 0.1286], ["As", 0.375, 0.375, 0.1286], ["As", 0.125, 0.625, 0.1286], ["As", 0.375, 0.875, 0.1286], ["As", 0.625, 0.125, 0.1286], ["As", 0.875, 0.375, 0.1286], ["As", 0.625, 0.625, 0.1286], ["As", 0.875, 0.875, 0.1286], ["Ga", 0.006, 0.9987, 0.0838], ["Ga", 0.2543, 0.2481, 0.0849], ["Ga", 0.999, 0.4987, 0.0865], ["Ga", 0.252, 0.7525, 0.0857], ["Ga", 0.5122, 0.9989, 0.081], ["Ga", 0.7548, 0.2416, 0.0863], ["Ga", 0.5009, 0.5002, 0.0841], ["Ga", 0.7478, 0.7514, 0.0829], ["As", 0.1216, 0.3722, 0.0449], ["As", 0.3905, 0.1362, 0.0403], ["As", 0.1378, 0.8783, 0.0401], ["As", 0.3785, 0.6333, 0.0421], ["As", 0.6443, 0.3761, 0.0431], ["As", 0.8715, 0.1151, 0.0415], ["As", 0.6363, 0.8706, 0.0334], ["As", 0.8822, 0.628, 0.0427], ["Ga", 0.981, 0.2574, 0.0021], ["Ga", 0.2938, 0.9789, 0.9989], ["Ga", 0.0091, 0.7495, 0.9981], ["Ga", 0.2152, 0.5381, 0.0087], ["Ga", 0.516, 0.2763, 0.9962], ["Ga", 0.8042, 0.9603, 0.9891], ["Ga", 0.4878, 0.7576, 0.9901], ["Ga", 0.79, 0.4797, 0.0001], ["O", 0.0005, 0.5198, 0.5852], ["O", 0.6489, 0.21, 0.866], ["Ga", 0.8163, 0.2843, 0.7127], ["Ga", 0.657, 0.739, 0.6202], ["O", 0.196, 0.5453, 0.5321], ["Ga", 0.2421, 0.5042, 0.4793], ["O", 0.5588, 0.0646, 0.7446], ["O", 0.4097, 0.7348, 0.5458], ["O", 0.0547, 0.0458, 0.703], ["Ga", 0.4917, 0.2905, 0.6395], ["Ga", 0.6386, 0.5204, 0.7718], ["O", 0.8454, 0.5507, 0.514], ["O", 0.0808, 0.3443, 0.9101], ["Ga", 0.7468, 0.3109, 0.6211], ["O", 0.1064, 0.15, 0.458], ["Ga", 0.738, 0.462, 0.4861], ["O", 0.2598, 0.9422, 0.8345], ["O", 0.5461, 0.6104, 0.6128], ["O", 0.3022, 0.6528, 0.466], ["O", 0.8514, 0.3073, 0.5794], ["O", 0.9536, 0.9415, 0.479], ["Ga", 0.319, 0.2683, 0.7869], ["O", 0.8973, 0.5679, 0.6707], ["O", 0.9442, 0.3678, 0.7328], ["Ga", 0.5673, 0.2247, 0.7326], ["O", 0.7762, 0.5777, 0.7471], ["O", 0.614, 0.4608, 0.5256], ["O", 0.1572, 0.2951, 0.7605], ["O", 0.5716, 0.8625, 0.6061], ["Ga", 0.3571, 0.423, 0.9233], ["Ga", 0.0149, 0.3383, 0.7842], ["O", 0.5136, 0.6346, 0.7829], ["O", 0.0396, 0.5978, 0.7437], ["O", 0.0259, 0.1584, 0.96], ["O", 0.8406, 0.8664, 0.5535], ["Ga", 0.9211, 0.6171, 0.6185], ["Ga", 0.7357, 0.5407, 0.6917], ["O", 0.4079, 0.4342, 0.5598], ["O", 0.9075, 0.6695, 0.8188], ["O", 0.1122, 0.1044, 0.8906], ["Ga", 0.4202, 0.4473, 0.7163], ["O", 0.8407, 0.1508, 0.6828], ["O", 0.1839, 0.3553, 0.5986], ["Ga", 0.556, 0.4938, 0.5758], ["O", 0.1531, 0.0646, 0.6242], ["O", 0.3645, 0.4318, 0.8107], ["Ga", 0.8532, 0.1378, 0.5718], ["O", 0.4131, 0.4295, 0.66], ["O", 0.5386, 0.6645, 0.9493], ["Ga", 0.4189, 0.5955, 0.6475], ["O", 0.1156, 0.8425, 0.7552], ["O", 0.7921, 0.0501, 0.9413], ["O", 0.3137, 0.2674, 0.9158], ["O", 0.096, 0.9115, 0.5586], ["O", 0.418, 0.446, 0.4657], ["Ga", 0.1819, 0.7287, 0.6295], ["O", 0.0214, 0.7543, 0.6198], ["O", 0.7587, 0.3853, 0.6708], ["Ga", 0.239, 0.0835, 0.8567], ["Ga", 0.2347, 0.8582, 0.7921], ["O", 0.2014, 0.8521, 0.4818], ["Ga", 0.4984, 0.3809, 0.8402], ["Ga", 0.9061, 0.6725, 0.7651], ["Ga", 0.0232, 0.5376, 0.5226], ["O", 0.6494, 0.5765, 0.4515], ["O", 0.5788, 0.1967, 0.6755], ["Ga", 0.7055, 0.0812, 0.6588], ["O", 0.0112, 0.2719, 0.6398], ["O", 0.1071, 0.6298, 0.9758], ["O", 0.7845, 0.669, 0.591], ["O", 0.729, 0.9278, 0.6654], ["Ga", 0.5291, 0.1071, 0.8431], ["O", 0.4042, 0.076, 0.8779], ["Ga", 0.012, 0.3521, 0.5847], ["Ga", 0.166, 0.37, 0.8618], ["O", 0.3934, 0.9833, 0.5524], ["Ga", 0.5009, 0.7455, 0.7416], ["Ga", 0.1609, 0.3338, 0.6543], ["O", 0.1443, 0.4767, 0.6763], ["O", 0.996, 0.7075, 0.5262], ["O", 0.6408, 0.4197, 0.8149], ["Ga", 0.578, 0.5163, 0.9381], ["Ga", 0.2592, 0.484, 0.5772], ["Ga", 0.7505, 0.8209, 0.7041], ["Ga", 0.4057, 0.1339, 0.9292], ["O", 0.3192, 0.5599, 0.7353], ["O", 0.476, 0.4102, 0.9661], ["O", 0.8929, 0.807, 0.7311], ["Ga", 0.7004, 0.1682, 0.9195], ["O", 0.4535, 0.7179, 0.6857], ["Ga", 0.1225, 0.5174, 0.9286], ["Ga", 0.1764, 0.6832, 0.7376], ["O", 0.9782, 0.5531, 0.9057], ["O", 0.7663, 0.0879, 0.5257], ["O", 0.2306, 0.216, 0.685], ["Ga", 0.6346, 0.1555, 0.5004], ["Ga", 0.9849, 0.9461, 0.7457], ["O", 0.6802, 0.2931, 0.4742], ["Ga", 0.8002, 0.9398, 0.5037], ["Ga", 0.3402, 0.8382, 0.6785], ["Ga", 0.4062, 0.0163, 0.7393], ["O", 0.6393, 0.8312, 0.7456], ["O", 0.7341, 0.4825, 0.9461], ["O", 0.8547, 0.4036, 0.4463], ["O", 0.599, 0.3647, 0.6065], ["Ga", 0.3418, 0.7828, 0.5011], ["O", 0.8242, 0.4455, 0.8653], ["O", 0.0456, 0.0695, 0.78], ["O", 0.0085, 0.1494, 0.5477], ["O", 0.8837, 0.0463, 0.8637], ["O", 0.9219, 0.0283, 0.6125], ["O", 0.8388, 0.2534, 0.9082], ["O", 0.7158, 0.1509, 0.6089], ["O", 0.2436, 0.6933, 0.7922], ["Ga", 0.1627, 0.2037, 0.9325], ["O", 0.28, 0.6009, 0.6171], ["O", 0.0784, 0.5375, 0.466], ["O", 0.2277, 0.2389, 0.8348], ["O", 0.2288, 0.3333, 0.4771], ["O", 0.3933, 0.1825, 0.6138], ["O", 0.4962, 0.4513, 0.8904], ["O", 0.2048, 0.7462, 0.6859], ["O", 0.5801, 0.4988, 0.7187], ["O", 0.7003, 0.6925, 0.6726], ["Ga", 0.9461, 0.5471, 0.8501], ["O", 0.3055, 0.8383, 0.6226], ["Ga", 0.2895, 0.1039, 0.65], ["O", 0.9125, 0.8528, 0.9729], ["Ga", 0.3554, 0.579, 0.7909], ["O", 0.8274, 0.0049, 0.7724], ["Ga", 0.9132, 0.0886, 0.8133], ["O", 0.272, 0.0858, 0.9564], ["O", 0.468, 0.2341, 0.815], ["Ga", 0.0091, 0.4913, 0.7025], ["O", 0.9137, 0.3895, 0.977], ["Ga", 0.1145, 0.2419, 0.5085], ["Ga", 0.8296, 0.7048, 0.5337], ["O", 0.3765, 0.8564, 0.749], ["O", 0.5914, 0.9757, 0.8232], ["O", 0.6182, 0.0263, 0.4686], ["O", 0.2936, 0.1063, 0.7624], ["O", 0.5557, 0.1756, 0.9493], ["O", 0.3669, 0.9978, 0.6838], ["O", 0.0314, 0.3686, 0.5279], ["Ga", 0.8783, 0.4127, 0.92], ["Ga", 0.9622, 0.8843, 0.5904], ["O", 0.0578, 0.4421, 0.8249], ["O", 0.7036, 0.282, 0.7508], ["O", 0.3944, 0.8787, 0.9745], ["O", 0.407, 0.8533, 0.4523], ["Ga", 0.669, 0.9712, 0.7767], ["Ga", 0.064, 0.8429, 0.508], ["Ga", 0.476, 0.3772, 0.5107], ["Ga", 0.1344, 0.0664, 0.5692], ["Ga", 0.763, 0.3152, 0.8408], ["Ga", 0.1481, 0.1442, 0.7376], ["O", 0.8887, 0.2547, 0.8091], ["O", 0.4962, 0.2179, 0.5239], ["O", 0.7547, 0.7863, 0.4869], ["O", 0.4235, 0.3012, 0.739], ["Ga", 0.9416, 0.1089, 0.9105], ["O", 0.242, 0.4572, 0.9619], ["Ga", 0.9947, 0.1127, 0.6553], ["O", 0.2429, 0.4982, 0.8859], ["Ga", 0.4293, 0.8542, 0.5821], ["Ga", 0.388, 0.1386, 0.5574], ["O", 0.2342, 0.1627, 0.5398]]}, "structure_after_r2scan": {"lattice_angstrom": [[11.336, 0.0, 0.0], [0.0, 11.336, 0.0], [0.0, 0.0, 33.05]], "sites_fractional": [["Ga", 0.0132, 0.0227, 0.438], ["Ga", 0.2215, 0.2405, 0.43], ["Ga", 0.9738, 0.4792, 0.425], ["Ga", 0.2783, 0.7657, 0.4215], ["Ga", 0.5004, 0.9664, 0.4343], ["Ga", 0.7561, 0.2772, 0.4242], ["Ga", 0.5067, 0.514, 0.4254], ["Ga", 0.7204, 0.7118, 0.4347], ["As", 0.1175, 0.3706, 0.3836], ["As", 0.3773, 0.1213, 0.3947], ["As", 0.1226, 0.8835, 0.3904], ["As", 0.3805, 0.6256, 0.3801], ["As", 0.6154, 0.3761, 0.3817], ["As", 0.8716, 0.1227, 0.3908], ["As", 0.6266, 0.8603, 0.3879], ["As", 0.8715, 0.6305, 0.3877], ["Ga", 0.994, 0.2431, 0.3425], ["Ga", 0.251, 0.0026, 0.3456], ["Ga", 0.0009, 0.7546, 0.3448], ["Ga", 0.2473, 0.4967, 0.3419], ["Ga", 0.4922, 0.243, 0.3437], ["Ga", 0.749, 0.996, 0.3451], ["Ga", 0.504, 0.7519, 0.3403], ["Ga", 0.7499, 0.5032, 0.3429], ["As", 0.125, 0.125, 0.3001], ["As", 0.375, 0.375, 0.3001], ["As", 0.125, 0.625, 0.3001], ["As", 0.375, 0.875, 0.3001], ["As", 0.625, 0.125, 0.3001], ["As", 0.875, 0.375, 0.3001], ["As", 0.625, 0.625, 0.3001], ["As", 0.875, 0.875, 0.3001], ["Ga", 0.0, 0.0, 0.2573], ["Ga", 0.25, 0.25, 0.2573], ["Ga", 0.0, 0.5, 0.2573], ["Ga", 0.25, 0.75, 0.2573], ["Ga", 0.5, 0.0, 0.2573], ["Ga", 0.75, 0.25, 0.2573], ["Ga", 0.5, 0.5, 0.2573], ["Ga", 0.75, 0.75, 0.2573], ["As", 0.125, 0.375, 0.2144], ["As", 0.375, 0.125, 0.2144], ["As", 0.125, 0.875, 0.2144], ["As", 0.375, 0.625, 0.2144], ["As", 0.625, 0.375, 0.2144], ["As", 0.875, 0.125, 0.2144], ["As", 0.625, 0.875, 0.2144], ["As", 0.875, 0.625, 0.2144], ["Ga", 0.0, 0.25, 0.1715], ["Ga", 0.25, 0.0, 0.1715], ["Ga", 0.0, 0.75, 0.1715], ["Ga", 0.25, 0.5, 0.1715], ["Ga", 0.5, 0.25, 0.1715], ["Ga", 0.75, 0.0, 0.1715], ["Ga", 0.5, 0.75, 0.1715], ["Ga", 0.75, 0.5, 0.1715], ["As", 0.125, 0.125, 0.1286], ["As", 0.375, 0.375, 0.1286], ["As", 0.125, 0.625, 0.1286], ["As", 0.375, 0.875, 0.1286], ["As", 0.625, 0.125, 0.1286], ["As", 0.875, 0.375, 0.1286], ["As", 0.625, 0.625, 0.1286], ["As", 0.875, 0.875, 0.1286], ["Ga", 0.0031, 0.9999, 0.0843], ["Ga", 0.2516, 0.2499, 0.0854], ["Ga", 0.9971, 0.4994, 0.0867], ["Ga", 0.2503, 0.7529, 0.0858], ["Ga", 0.5105, 0.9987, 0.0818], ["Ga", 0.7521, 0.2436, 0.0867], ["Ga", 0.498, 0.5016, 0.0844], ["Ga", 0.7455, 0.7527, 0.0835], ["As", 0.1165, 0.3703, 0.0448], ["As", 0.3857, 0.1354, 0.0417], ["As", 0.1321, 0.8772, 0.0409], ["As", 0.3725, 0.6311, 0.0418], ["As", 0.6367, 0.3754, 0.0435], ["As", 0.8653, 0.114, 0.0425], ["As", 0.6295, 0.869, 0.0343], ["As", 0.8768, 0.627, 0.0434], ["Ga", 0.9716, 0.2581, 0.0032], ["Ga", 0.2861, 0.9797, 0.0014], ["Ga", 0.0019, 0.7489, 0.9993], ["Ga", 0.2063, 0.5376, 0.0089], ["Ga", 0.5054, 0.2743, 0.9976], ["Ga", 0.7954, 0.9585, 0.9915], ["Ga", 0.4779, 0.758, 0.9912], ["Ga", 0.7799, 0.4803, 0.0015], ["O", 0.9834, 0.5053, 0.5845], ["O", 0.6317, 0.2042, 0.8671], ["Ga", 0.7906, 0.2794, 0.7153], ["Ga", 0.635, 0.7264, 0.619], ["O", 0.1786, 0.5396, 0.5322], ["Ga", 0.2296, 0.5109, 0.4788], ["O", 0.5327, 0.0592, 0.7471], ["O", 0.3835, 0.7349, 0.5434], ["O", 0.029, 0.0381, 0.7047], ["Ga", 0.4676, 0.2852, 0.6406], ["Ga", 0.6121, 0.5127, 0.7719], ["O", 0.8291, 0.5434, 0.5154], ["O", 0.0676, 0.3373, 0.911], ["Ga", 0.7238, 0.3113, 0.6224], ["O", 0.101, 0.1515, 0.4587], ["Ga", 0.7237, 0.4546, 0.4862], ["O", 0.2479, 0.9404, 0.8323], ["O", 0.5232, 0.6, 0.6116], ["O", 0.2678, 0.6658, 0.466], ["O", 0.8234, 0.3068, 0.5802], ["O", 0.9328, 0.9456, 0.4807], ["Ga", 0.2949, 0.261, 0.788], ["O", 0.8724, 0.558, 0.6694], ["O", 0.9184, 0.3644, 0.7345], ["Ga", 0.5395, 0.2198, 0.7349], ["O", 0.7501, 0.5716, 0.7475], ["O", 0.5927, 0.4496, 0.5246], ["O", 0.1322, 0.2863, 0.762], ["O", 0.5466, 0.8498, 0.6078], ["Ga", 0.3419, 0.4193, 0.9242], ["Ga", 0.9915, 0.3329, 0.7852], ["O", 0.4854, 0.6259, 0.7831], ["O", 0.0131, 0.5929, 0.7425], ["O", 0.0123, 0.156, 0.9613], ["O", 0.8156, 0.8606, 0.5532], ["Ga", 0.9006, 0.6034, 0.6165], ["Ga", 0.7114, 0.5354, 0.6919], ["O", 0.3845, 0.4236, 0.5595], ["O", 0.8883, 0.6611, 0.8189], ["O", 0.0995, 0.0931, 0.8933], ["Ga", 0.3925, 0.4431, 0.7165], ["O", 0.8151, 0.1428, 0.6875], ["O", 0.1602, 0.3441, 0.5992], ["Ga", 0.5335, 0.4827, 0.5742], ["O", 0.1301, 0.0559, 0.6266], ["O", 0.3375, 0.4255, 0.8127], ["Ga", 0.8261, 0.1321, 0.5762], ["O", 0.389, 0.4242, 0.6606], ["O", 0.523, 0.6621, 0.9502], ["Ga", 0.3959, 0.5886, 0.6461], ["O", 0.0889, 0.8349, 0.7563], ["O", 0.779, 0.046, 0.9433], ["O", 0.3011, 0.2639, 0.9157], ["O", 0.0645, 0.9125, 0.5612], ["O", 0.4041, 0.4621, 0.466], ["Ga", 0.157, 0.7204, 0.6289], ["O", 0.9969, 0.7435, 0.6195], ["O", 0.731, 0.3787, 0.6732], ["Ga", 0.2229, 0.0757, 0.8584], ["Ga", 0.2101, 0.8509, 0.7924], ["O", 0.1806, 0.8798, 0.4878], ["Ga", 0.4738, 0.3773, 0.8413], ["Ga", 0.8808, 0.6655, 0.7653], ["Ga", 0.0061, 0.5307, 0.5224], ["O", 0.6425, 0.572, 0.4519], ["O", 0.5491, 0.1917, 0.678], ["Ga", 0.6793, 0.0798, 0.6626], ["O", 0.9836, 0.262, 0.6423], ["O", 0.0971, 0.6277, 0.976], ["O", 0.7642, 0.6605, 0.5906], ["O", 0.6906, 0.927, 0.6702], ["Ga", 0.5096, 0.1029, 0.8445], ["O", 0.3873, 0.0685, 0.8799], ["Ga", 0.9892, 0.3311, 0.5818], ["Ga", 0.1489, 0.365, 0.8625], ["O", 0.3781, 0.9815, 0.5543], ["Ga", 0.4739, 0.7364, 0.7417], ["Ga", 0.1332, 0.3245, 0.6544], ["O", 0.1204, 0.4665, 0.6774], ["O", 0.9795, 0.7037, 0.5259], ["O", 0.616, 0.417, 0.8162], ["Ga", 0.5629, 0.5141, 0.9393], ["Ga", 0.2346, 0.4733, 0.5774], ["Ga", 0.7219, 0.8137, 0.7051], ["Ga", 0.3919, 0.1317, 0.9307], ["O", 0.2895, 0.5523, 0.7367], ["O", 0.4628, 0.4064, 0.967], ["O", 0.8645, 0.8014, 0.7323], ["Ga", 0.6856, 0.162, 0.9207], ["O", 0.4261, 0.708, 0.686], ["Ga", 0.1067, 0.5127, 0.9296], ["Ga", 0.1511, 0.6765, 0.7375], ["O", 0.9607, 0.5449, 0.9063], ["O", 0.7465, 0.0851, 0.5297], ["O", 0.2068, 0.2097, 0.6859], ["Ga", 0.6206, 0.153, 0.5016], ["Ga", 0.9585, 0.9398, 0.7469], ["O", 0.6694, 0.2852, 0.4738], ["Ga", 0.773, 0.939, 0.5025], ["Ga", 0.3156, 0.8304, 0.6772], ["Ga", 0.3818, 0.0076, 0.7394], ["O", 0.6124, 0.822, 0.7475], ["O", 0.7194, 0.4816, 0.9477], ["O", 0.8445, 0.3986, 0.4471], ["O", 0.5746, 0.3596, 0.608], ["Ga", 0.3133, 0.7953, 0.5001], ["O", 0.8037, 0.4385, 0.8659], ["O", 0.0224, 0.0611, 0.7814], ["O", 0.9847, 0.1593, 0.5599], ["O", 0.8685, 0.0459, 0.8658], ["O", 0.8897, 0.015, 0.6172], ["O", 0.8215, 0.2502, 0.9119], ["O", 0.6935, 0.1501, 0.6132], ["O", 0.2169, 0.6865, 0.793], ["Ga", 0.1496, 0.1985, 0.9335], ["O", 0.2551, 0.5912, 0.6173], ["O", 0.0648, 0.5268, 0.4669], ["O", 0.2075, 0.2308, 0.8361], ["O", 0.2341, 0.3314, 0.4788], ["O", 0.3705, 0.1779, 0.6146], ["O", 0.4788, 0.4494, 0.8911], ["O", 0.1793, 0.74, 0.6858], ["O", 0.5529, 0.4946, 0.7191], ["O", 0.6759, 0.6862, 0.6727], ["Ga", 0.9254, 0.5404, 0.8511], ["O", 0.2824, 0.828, 0.6218], ["Ga", 0.2671, 0.0987, 0.6508], ["O", 0.9053, 0.8537, 0.9749], ["Ga", 0.3275, 0.5715, 0.7919], ["O", 0.8035, 0.9972, 0.7747], ["Ga", 0.891, 0.0831, 0.8147], ["O", 0.26, 0.0879, 0.9594], ["O", 0.4462, 0.2292, 0.8165], ["Ga", 0.9832, 0.4839, 0.7021], ["O", 0.9024, 0.39, 0.9783], ["Ga", 0.1147, 0.2466, 0.5065], ["Ga", 0.8126, 0.7008, 0.5319], ["O", 0.3517, 0.8484, 0.7495], ["O", 0.5739, 0.972, 0.8253], ["O", 0.6148, 0.0136, 0.4729], ["O", 0.2711, 0.101, 0.7621], ["O", 0.5423, 0.1719, 0.9503], ["O", 0.3422, 0.9894, 0.6842], ["O", 0.016, 0.3589, 0.5258], ["Ga", 0.858, 0.4097, 0.9215], ["Ga", 0.9328, 0.8769, 0.5917], ["O", 0.0368, 0.4345, 0.826], ["O", 0.6752, 0.2803, 0.7526], ["O", 0.389, 0.8833, 0.9764], ["O", 0.3936, 0.8543, 0.4522], ["Ga", 0.6445, 0.9628, 0.7778], ["Ga", 0.0425, 0.8448, 0.5095], ["Ga", 0.4487, 0.3723, 0.5087], ["Ga", 0.1106, 0.064, 0.5717], ["Ga", 0.7386, 0.312, 0.8406], ["Ga", 0.1244, 0.1371, 0.7382], ["O", 0.8639, 0.249, 0.8092], ["O", 0.4751, 0.2125, 0.522], ["O", 0.7414, 0.7806, 0.4859], ["O", 0.3979, 0.2999, 0.7412], ["Ga", 0.9255, 0.1058, 0.9133], ["O", 0.2283, 0.4529, 0.9625], ["Ga", 0.9688, 0.1034, 0.657], ["O", 0.2246, 0.4943, 0.8864], ["Ga", 0.4079, 0.8466, 0.5813], ["Ga", 0.3685, 0.136, 0.5574], ["O", 0.2121, 0.1567, 0.5414]]}, "definitions": "The barrier for holes is the channel's valence edge less the insulator's, and that for electrons is the insulator's conduction edge less the channel's. By our own rule, the glass's valence edge passes over one filled level for every 20 anions, which in oxides usually puts it 0.2 to 0.7 eV under the highest, and with nitrogen can put it further. Its conduction edge passes over up to as many empty levels that are spread over fewer than ten atoms.", "run_times": ["r²SCAN and HSE06 on the channel's crystal in our DFT code (8 atoms): 46 s on 16 vCPUs (Intel Xeon).", "melt, quench and vibrations of the glass with PET-MAD, 6 runs (125 atoms): 2,142 to 2,286 s each on 4 vCPUs (AMD EPYC).", "r²SCAN relaxation of the glass in our DFT code, 6 runs (125 atoms): 135 to 645 s each on 16 vCPUs (AMD EPYC, Intel Xeon).", "levels of the glass in our DFT code, once with HSE06 and twice with dielectric-dependent PBE0, 6 runs (125 atoms): 434 to 827 s each on 16 vCPUs (AMD EPYC).", "melt and quench of the insulator on the channel with PET-MAD, 10 runs (255 atoms): 990 to 4,998 s each on 16 vCPUs (AMD EPYC).", "r²SCAN relaxation of the stack in our DFT code, 10 runs (255 atoms): 244 to 381 s each on 16 vCPUs (AMD EPYC, Intel Xeon)."]}